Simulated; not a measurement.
{"formula": "La2Mg4RhIr", "space_group": "Amm2", "property": "relaxed structure and formation energy", "method": {"name": "r²SCAN", "program": "dft", "known_error": "On alloys and other crystals with few anions or none in our tests, it missed measured formation enthalpies by 0.05 eV per atom and volumes by 1.5% on average. Its competing phases and elements may have used any of our builds. Put on one zero, their energies agreed within 0.13 meV per atom in nine of ten, but about one magnetic run in fifty ended in another state."}, "notes": ["A learned potential took the relaxation's first steps, and DFT finished it. No distortion of lower symmetry was looked for, except any that an order of spins or orbitals brings, so the crystal may be unstable against one.", "The values with spin–orbit coupling rest on a further run, with no atom moved. All the others leave it out.", "The hull is built from a list of measured and predicted phases of these elements, in the same method. Most of those were relaxed by a learned potential and then loosely by DFT, which in a few left the potential's cell as it was.", "In our tests the cohesive energies of 22 transition metals missed by 0.4 eV per atom on average, and a compound carries its elements' errors in proportion.", "The states at the Fermi level are averaged over about 0.1 eV.", "A label such as La1 counts that element's sites, in the structure's order.", "The formation energy is relative to double hcp La, hcp Mg, fcc Rh and fcc Ir.", "Our list of phases has no other structure of this formula, so none was compared."], "structure": {"cell": {"a": 8.328, "b": 4.288, "c": 10.283}, "sites": [["La", "2a", 0, 0, 0], ["La", "2b", 0.5, 0, 0.1169], ["Mg", "4c", 0.1947, 0, 0.7148], ["Mg", "4c", 0.3063, 0, 0.3966], ["Rh", "2a", 0, 0, 0.2681], ["Ir", "2b", 0.5, 0, 0.8313]], "relaxed_in": "r²SCAN", "before_relaxation": {"source": "a calculated one from the Open Quantum Materials Database", "space_group": "Amm2", "cell": {"a": 8.453, "b": 4.224, "c": 10.345}, "sites": [["La", "2a", 0, 0, 0], ["La", "2b", 0.5, 0, 0.124], ["Mg", "4c", 0.1949, 0, 0.717], ["Mg", "4c", 0.3059, 0, 0.4039], ["Rh", "2a", 0, 0, 0.2848], ["Ir", "2b", 0.5, 0, 0.8327]]}}, "values": {"formation_energy_eV_per_atom": -0.488, "energy_above_hull_meV_per_atom": 5, "cohesive_energy_eV_per_atom": 3.9, "band_gap_eV": 0.0, "states_at_fermi_level_per_eV_per_atom": 0.65, "unenhanced_sommerfeld_coefficient_mJ_per_K2_per_mol_of_atoms": 1.53, "density_g_per_cm3": 6.06, "volume_Å3_per_atom": 22.95, "magnetic_order": "none", "formation_energy_with_spin_orbit_eV_per_atom": -0.48, "band_gap_with_spin_orbit_eV": 0.0, "states_at_fermi_level_with_spin_orbit_per_eV_per_atom": 0.66, "dimensions_of_bonding": 3, "is_polar": true, "nearest_neighbours_Å": {"Mg–Rh": 2.74, "La–Rh": 2.76, "Mg–Ir": 2.77, "La–Ir": 2.94}, "neighbours": {"La1": "3 Rh (1 at 2.76 and 2 at 3.21 Å) and 10 Mg (2 at 3.35, 4 at 3.48 and 4 at 3.50 Å)", "La2": "3 Ir (1 at 2.94 and 2 at 3.08 Å) and 10 Mg (2 at 3.30, 4 at 3.47 and 4 at 3.51 Å)", "Mg1": "2 Rh at 2.74 Å, 1 Ir at 2.81 Å, 4 Mg (2 at 2.99, 1 at 3.24 and 1 at 3.40 Å) and 5 La (1 at 3.35, 2 at 3.47 and 2 at 3.48 Å)", "Mg2": "2 Ir at 2.77 Å, 1 Rh at 2.87 Å, 4 Mg (2 at 2.99, 1 at 3.23 and 1 at 3.40 Å) and 5 La (1 at 3.30, 2 at 3.50 and 2 at 3.51 Å)", "Rh": "6 Mg (4 at 2.74 and 2 at 2.87 Å) and 3 La (1 at 2.76 and 2 at 3.21 Å)", "Ir": "6 Mg (4 at 2.77 and 2 at 2.81 Å) and 3 La (1 at 2.94 and 2 at 3.08 Å)"}, "lowest_mixture_of_other_formulas": [{"formula": "LaMg4Rh", "space_group": "Pmma", "share_of_atoms": 0.5, "formation_energy_eV_per_atom": -0.338, "structure_is_from": "Alexandria"}, {"formula": "LaMgIr", "space_group": "Pnma", "share_of_atoms": 0.375, "formation_energy_eV_per_atom": -0.656, "structure_is_by_analogy": true}, {"formula": "LaMgRh", "space_group": "Pnma", "share_of_atoms": 0.125, "formation_energy_eV_per_atom": -0.62, "structure_is_from": "the Materials Project"}], "energy_above_that_mixture_meV_per_atom": 5}, "notes_on_the_results": {"notes": ["No lower state came from starting with parallel spins."]}, "run_times": {"relaxation_and_ground_state": ["The learned potential PET-MAD, first guess at the structure, which DFT may not use (8 atoms): 10 s on 4 vCPUs (AMD EPYC).", "r²SCAN single point, 5 runs (8 atoms): from 12 s (240 k-points, light settings) to 33 s (72 k-points, spin-polarised) on 4 vCPUs (AMD EPYC), summing to 2.2 min.", "r²SCAN relaxation (8 atoms, 240 k-points, 8 steps): 19 s on 16 vCPUs (AMD EPYC).", "r²SCAN single point with band energies (8 atoms, 240 k-points, bands at 222 k-points): 18 s on 16 vCPUs (AMD EPYC).", "r²SCAN single point with density of states (8 atoms, 108 k-points, 864-point k-mesh for the density of states): 25 s on 4 vCPUs (AMD EPYC).", "r²SCAN+SOC single point with density of states (8 atoms, 108 k-points, 864-point k-mesh for the density of states): 37 s on 16 vCPUs (AMD EPYC).", "Together these used 31 vCPU-minutes."]}}